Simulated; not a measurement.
{"formula": "Ac2Sn2O7", "space_group": "Fd-3m", "property": "electric field gradients and quadrupole couplings", "method": {"name": "r²SCAN", "program": "dft", "known_error": "In our tests on 74 crystals, 83 quadrupole couplings of various elements lay typically 10% from the measured ones, and within 25% four times in five, though small ones can be far off."}, "notes": ["The gradients are for atoms at rest. Vzz is the tensor's principal value of largest size. A coupling is the size of eQVzz/h, for the isotope's tabulated quadrupole moment Q (Stone, IAEA, INDC(NDS)-0833, 2021). A site's number counts its element's sites in the structure's order.", "Spin–orbit coupling is left out, which can move the gradients at and beside Sn. In our tests it moved some heavy elements' by next to nothing, and Bi's in Bi₂Se₃ by over half.", "We haven't compared a gradient at Ac with measurement, so the known error doesn't cover it.", "The remaining notes are on the crystal's structure and ground state.", "The gap in r²SCAN is typically 20 to 30% too narrow, by our tests.", "With spin–orbit coupling a gap in r²SCAN is usually too narrow, so it needn't be nearer the real one than the gap without."], "values": {"sites": {"Ac": {"Vzz_1e21_V_per_m2": -34.5, "asymmetry": 0.0}, "Sn": {"Vzz_1e21_V_per_m2": 3.36, "asymmetry": 0.0}, "O1": {"Vzz_1e21_V_per_m2": 0.0}, "O2": {"Vzz_1e21_V_per_m2": 6.79, "asymmetry": 0.76, "Vzz_axis": "along ⟨110⟩", "isotope": "17O", "quadrupole_coupling_size_MHz": 4.2, "highest_NQR_line_MHz": 1.16}}}, "structure": {"origin_choice": 2, "cell": {"a": 10.928}, "sites": [["Ac", "16c", 0, 0, 0], ["Sn", "16d", 0.5, 0.5, 0.5], ["O", "8a", 0.125, 0.125, 0.125], ["O", "48f", 0.4239, 0.125, 0.125]], "relaxed_in": "r²SCAN", "starting_structure": "a calculated one from the Alexandria database"}, "ground_state": {"method": "r²SCAN", "program": "dft", "energy_above_hull_meV_per_atom": 0, "magnetic_order": "none"}, "notes_on_the_results": {"notes": ["By Löwdin's projections, O2's p orbital along the axis of Vzz holds 1.56 electrons, and the two across it 1.73 each on average. These counts move charge from anions to cations, so they compare only between sites with like neighbours, and to about 0.03 electron. In our tests an imbalance of under 0.2 electron followed the gradient poorly."]}, "run_times": {"this_property": ["r²SCAN single point with electric field gradients (22 atoms, 5×5×5 k-mesh): 29 s on 4 vCPUs (Intel Xeon).", "r²SCAN single point (22 atoms, 5×5×5 k-mesh): 32 s on 4 vCPUs (Intel Xeon).", "Together these used 4.1 vCPU-minutes."]}}